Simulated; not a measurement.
{"formula": "Y6SnSb5", "space_group": "C2/m", "property": "plasma frequency and Fermi velocity", "method": {"name": "r²SCAN+rVV10", "program": "The DFT code and BoltzTraP2 26.3.1", "known_error": "In our tests on 28 metals, its plasma frequencies missed the measured ones by 13% in the median and were mostly too high, most of all in the magnets Fe and FeSn, at 1.7 and 2.6 times the measured."}, "notes": ["BoltzTraP2 interpolated the bands from 165 irreducible k-points. The sums over the Fermi surface are at 300 K, without spin–orbit coupling. The plasma frequency is Drude's, unscreened. All electrons are taken to have one mean free path λ, which isn't calculated. Correlations that make electrons heavier are left out."], "structure": {"cell": {"a": 7.574, "b": 13.128, "c": 7.573, "beta": 109.47}, "sites": [["Y", "4i", 0.25, 0, 0.7499], ["Y", "8j", 0.2502, 0.3333, 0.7507], ["Sn", "2a", 0, 0, 0], ["Sb", "2d", 0, 0.5, 0.5], ["Sb", "4g", 0, 0.3335, 0], ["Sb", "4h", 0, 0.1672, 0.5]], "relaxed_in": "r²SCAN+rVV10", "starting_structure": "a calculated one from the Alexandria database"}, "values": {"plasma_frequency_eV": 2.79, "rms_fermi_velocity_1e5_m_per_s": 5.87, "resistivity_times_mean_free_path_1e-16_ohm_m2": 39.9, "lowest_plasma_frequency_eV": 2.76, "highest_plasma_frequency_eV": 2.84, "resistivity_times_mean_free_path_along_best_axis_1e-16_ohm_m2": 39.1, "resistivity_times_mean_free_path_along_worst_axis_1e-16_ohm_m2": 41.5}, "ground_state": {"method": "r²SCAN+rVV10", "program": "dft", "energy_above_hull_meV_per_atom": 47, "magnetic_order": "none"}, "notes_on_the_results": {"notes": ["The plasma frequency is 2.84 eV at 9° from [101], 2.78 along b and 2.76 at 9° from [10−1], with a root mean square of 2.79. On their own k-mesh, these sums have 0.26 states per eV and atom at the Fermi level.", "The resistivity times λ is 39.1 × 10⁻¹⁶ Ω m² along b, 39.2 at 14° from [101] and 41.5 at 14° from [10−1], with a harmonic mean of 39.9."]}, "run_times": {"this_property": ["r²SCAN+rVV10 single point with band energies, 3 runs (12 atoms, 135 k-points): from 14 s (bands at 68 k-points) to 29 s (bands at 320 k-points) on 16 vCPUs, summing to 67 s.", "BoltzTraP2, band interpolation and Boltzmann transport, 2 runs (12 atoms, 5 bands): 4 s (68 irreducible k-points) and 4 s (165 irreducible k-points) on 4 vCPUs (Intel Xeon).", "Together these used 18 vCPU-minutes."]}}